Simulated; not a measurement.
{"formula": "CaMg(CO3)2", "space_group": "R-3", "property": "relaxed structure and ground state", "method": {"name": "r²SCAN0", "program": "dft", "in_general": "The crystal is relaxed with density functional theory in a plane-wave PAW code, using r²SCAN0, a hybrid of r²SCAN with a quarter of exact exchange, with spin. DFT starts from a learned potential's guess (PET-MAD or PET-OMat) where that lies near the starting structure, and from the starting structure too where the guess goes far. A few collinear magnetic orders are tried wherever a moment survives, and the relaxation keeps the starting symmetry unless such an order lowers it. All this is at 0 K, for perfectly ordered crystals, without zero-point energy, spin–orbit coupling, a Hubbard U or long-range dispersion forces. Here r²SCAN relaxes each crystal first and searches its magnetic orders. r²SCAN0 then relaxes it again on a coarser k-mesh, and its energy is corrected to the usual mesh by the change that r²SCAN shows between the two. In HSE06, where we tested it, that leaves an error of about 2 meV per atom in an insulator, and up to 20 in a metal. Where both functionals give a crystal no moments and a gap of over 0.15 eV, and r²SCAN shows that the coarser mesh displaces its structure, that is corrected in the same way."}, "structure": {"cell": {"a": 4.782, "c": 15.901}, "sites": [["Ca", "3a", 0, 0, 0], ["Mg", "3b", 0, 0, 0.5], ["C", "6c", 0, 0, 0.2425], ["O", "18f", 0.0345, 0.282, 0.2436]], "relaxed_in": "r²SCAN0", "starting_structure": "a measured one from the Crystallography Open Database", "before_relaxation": {"space_group": "R-3", "cell": {"a": 4.807, "c": 16.002}, "sites": [["Ca", "3a", 0, 0, 0], ["Mg", "3b", 0, 0, 0.5], ["C", "6c", 0, 0, 0.2429], ["O", "18f", 0.0354, 0.2834, 0.2439]]}}, "values": {"volume_Å3_per_atom": 10.49, "density_g_per_cm3": 2.92, "formation_energy_eV_per_atom": -2.364, "band_gap_eV": 8.54, "least_direct_gap_eV": 9.03, "magnetic_order": "none"}, "measured": ["Measured at 297 K: a = 4.807 Å and c = 16.002 Å (Reeder and Markgraf, American Mineralogist 71, 795, 1986; COD 9001004). The relaxed volume is 1.7% smaller. In the measured cell, the relaxed fractional coordinates put every atom within 0.01 Å of its measured place."], "notes_on_the_results": {"notes": ["Relaxed CaMg(CO₃)₂: space group R-3, 10 atoms in the primitive cell, 10.49 Å³ per atom, 2.92 g/cm³", "Neighbours: Ca has 6 O at 2.37 Å [CaO₆ octahedron]. Mg has 6 O at 2.07 Å [MgO₆ octahedron]. C has 3 O at 1.27 Å. O has 1 C at 1.27 Å, 1 Mg at 2.07 Å and 1 Ca at 2.37 Å. The shortest Ca–Mg distance is 3.83 Å.", "Formation energy: −2.364 eV per atom, from fcc Ca (space group Fm-3m), hcp Mg (space group P6_3/mmc), graphite (space group P6_3/mmc) and O₂ molecules.", "Magnetism: no moments.", "r²SCAN had relaxed the crystal to 10.64 Å³ per atom.", "Band gap (r²SCAN0): 8.54 eV, indirect, from a point near k = (0.58, −0.47, 0.11) to a point near k = (0, 0, 1.16). The least direct gap is 9.03 eV, at the zone-boundary point k = (0, 0.5, 1). On this structure r²SCAN's gap is 5.96 eV, and its least direct gap is 6.34 eV. Here k is in the reciprocal axes of the conventional cell."]}, "run_times": {"this_calculation": ["r²SCAN single point, 4 runs (10 atoms): from 5 s (32 k-points) to 36 s (432 k-points) on 4 vCPUs (Intel Xeon), summing to 84 s.", "r²SCAN relaxation (10 atoms, 98 k-points, 6 steps): 21 s on 4 vCPUs (Intel Xeon).", "r²SCAN0 relaxation (10 atoms, 32 k-points, 6 steps): 31 s on 16 vCPUs (Intel Xeon).", "r²SCAN single point with band energies, 3 runs (10 atoms, 98 k-points): from 4 s (bands at 26 k-points) to 21 s (bands at 140 k-points) on 4 vCPUs (Intel Xeon), summing to 33 s.", "r²SCAN0 single point with band energies (10 atoms, 4×4×4 k-mesh, bands at 4 k-points): 58 s on 16 vCPUs (Intel Xeon).", "Together these used 33 vCPU-minutes."]}}